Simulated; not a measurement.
{"formula": "MnAgAuAl", "space_group": "F-43m", "property": "orbital make-up of the electronic states", "method": {"name": "r²SCAN, with Löwdin's projections of the states", "program": "our DFT code", "known_error": "In our tests on 61 crystals, our DFT code and VASP agreed within 0.05 eV on a centre and 1 point on a share nine times in ten, but another choice of orbitals often changes a share by 10 to 60% of itself, and typically moves a centre by 0.1 eV, or by 0.3 for an early metal's d and 0.7 for a metal's p."}, "notes": ["Our DFT code projects the states on free atoms' orbitals, made orthogonal by Löwdin's method, and our own script averages over energy, so counts and shares are approximate.", "A shell's centre is the mean energy of the middle 80% of its filled states, over all its element's atoms, and its marks are the means around their 10% and 90% points. Its count includes its share of the bonds, so a formally empty shell has one too.", "Energies are from the Fermi level, and states are counted down to −12 eV, or −17 for Al 3p. A shell may have gaps between its marks, so its centre is a mean and needn't be a level. Weight in a distant band can pull a mark far out, and the centre too.", "Densities of states are of both spins, and are converged to about 5%, except beside narrow peaks and in dips. Those at the Fermi level are averaged over about 0.1 eV, so beside a steep edge they take in its tail.", "The rest of the states lies in shells that aren't named, such as most elements' outer s, or in no orbital, as between the atoms. Most metals' empty p shells aren't projected on, so their neighbours' counts and shares take in part of that weight.", "These states are calculated without spin–orbit coupling, which would split Au 5d.", "The remaining notes are on the crystal's structure and ground state.", "r²SCAN can give a metal moments that are too large, or that the real one lacks, and can choose the wrong order."], "values": {"filled_shells": {"Mn 3d": {"electrons_per_atom": 5.5, "centre_eV": -3.4, "lower_mark_eV": -5.7, "upper_mark_eV": -1.6}, "Ag 4d": {"electrons_per_atom": 9.8, "centre_eV": -5.74, "lower_mark_eV": -6.8, "upper_mark_eV": -4.2}, "Au 5d": {"electrons_per_atom": 9.6, "centre_eV": -5.59, "lower_mark_eV": -6.8, "upper_mark_eV": -3.8}, "Al 3p": {"electrons_per_atom": 2.9, "centre_eV": -3.77, "lower_mark_eV": -7.4, "upper_mark_eV": -0.6}}, "states_at_the_fermi_level_per_eV_per_atom": 0.35, "mean_states_per_eV_per_atom_in_ranges_from_the_fermi_level": {"−1.5 to 0 eV": 0.34, "−0.3 to 0 eV": 0.36, "0 to 0.3 eV": 0.31, "0 to 1.5 eV": 0.35}, "shares_at_the_fermi_level_percent": {"Mn 3d": 34, "Al 3p": 28, "Au 5d": 6, "Ag 4d": 4, "the rest": 27}, "states_at_the_fermi_level_per_eV_per_atom_of_its_element": {"Mn 3d": 0.49, "Ag 4d": 0.059, "Au 5d": 0.083, "Al 3p": 0.4}}, "structure": {"cell": {"a": 6.36}, "sites": [["Mn", "4a", 0, 0, 0], ["Ag", "4c", 0.25, 0.25, 0.25], ["Au", "4d", 0.75, 0.75, 0.75], ["Al", "4b", 0.5, 0.5, 0.5]], "relaxed_in": "r²SCAN", "starting_structure": "a calculated one from the Alexandria database"}, "ground_state": {"method": "r²SCAN", "program": "our DFT code", "energy_above_hull_meV_per_atom": 71, "magnetic_order": "ferromagnetic"}, "notes_on_the_results": {"notes": ["Within 1.5 eV of the Fermi level the density of states, per eV and atom and averaged over about 0.1 eV, is highest (0.95) at the upper end of that range. Within 1.5 eV of the Fermi level it is lowest (0.24) at +0.50 eV."]}, "run_times": {"this_property": ["Our DFT code, r²SCAN single point with density of states (4 atoms, 10×10×10 k-mesh, 18×18×18 k-mesh for the density of states, spin-polarised): 51 s on 4 vCPUs (Intel Xeon)."]}}